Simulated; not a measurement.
{"formula": "Y2HfRh3", "space_group": "P-3m1", "property": "optical response and colour of a metal", "method": {"name": "r²SCAN", "program": "dft", "known_error": "In our tests on 21 metals, its reflectance near 633 nm missed the measured one by 4 percentage points in the median, but by 19 to 28 in copper, TiN and AuAl₂, and in an earlier test by 38 in VN."}, "notes": ["The spectrum is that of independent particles, without local fields or spin–orbit coupling. The free electrons' damping isn't calculated, but taken as 0.1 eV. The transitions between bands are smeared by 0.1 eV, and their lifetimes, which would smooth peaks and dips, are left out.", "A reflectance is a flat surface's at normal incidence, and the colour is that of its mirror reflection in daylight. They and ε are means over polarisations. The film is free-standing and has that mean ε, and the sunlight is AM1.5G. The sphere is far smaller than the wavelength, and a value for a range is a mean over photon energy. The dip is the lowest clear local minimum from 390 to 750 nm, and its place is only rough.", "The lowest plasmon is taken as the first energy at which ε₁ rises through zero with an ε₂ under 2, or under 5 if that zero is sharp. The strongest peak of energy loss can lie far higher. Over 8 eV ε₁ often grazes zero, so the plasmon can be many eV wide, and another zero could have counted. Its energy hasn't been tested against measurement."], "structure": {"cell": {"a": 4.722, "c": 5.904}, "sites": [["Y", "2d", "1/3", "2/3", 0.3339], ["Hf", "1a", 0, 0, 0], ["Rh", "1b", 0, 0, 0.5], ["Rh", "2d", "1/3", "2/3", 0.8595]], "relaxed_in": "r²SCAN", "starting_structure": "a calculated one from the Alexandria database"}, "values": {"unscreened_plasma_energy_of_free_electrons_eV": 4.83, "least_unscreened_plasma_energy_over_polarisations_eV": 4.71, "polarisation_of_plasmon_and_onset": "none, as they are those of the mean ε", "lowest_plasmon_eV": 11.66, "interband_onset_eV": null, "reflectance_percent": {"450 nm": 34, "550 nm": 42, "633 nm": 49, "650 nm": 49}, "permittivity_at_633_nm": {"ε1": -1.9, "ε2": 12}, "dip_in_reflectance": {"wavelength_nm": 410, "reflectance_percent": 34}, "interband_ε2": {"0.5 eV": 73, "0.75 eV": 34, "1 eV": 24, "1.25 eV": 18, "1.5 eV": 14, "2 eV": 11, "3 eV": 8.9, "5 eV": 9.7}, "plasmonic_quality_−ε1/ε2_at_633_nm": 0.17, "colour_CIELAB": {"L*": 71, "a*": 4, "b*": 10, "C*": 11}, "sunlight_absorbed_by_an_opaque_piece_percent": 43, "daylight_through_a_10_nm_film_percent": 41, "width_of_hyperbolic_range_eV": 0.0, "absorption_of_a_small_sphere_in_water_um2_per_um3": {"400 to 700 nm": 20, "700 to 1350 nm": 7.5}, "mean_interband_ε2_from_800_to_2500_nm": 28}, "ground_state": {"method": "r²SCAN", "program": "dft", "energy_above_hull_meV_per_atom": 39, "magnetic_order": "none"}, "notes_on_the_results": {"notes": ["The free electrons' plasma energy is 4.83 eV (4.9 across c and 4.7 along c). The mean ε₁ first rises through zero at 2.29 eV, but with an ε₂ of 9.2 that is too damped to count as a plasmon. The lowest zero that is sharp, or has little loss, is the plasmon at 11.66 eV.", "Up to 8 eV, the mean ε₂ of the transitions between bands has a local peak of 15 at 4.4 eV. It is already over 1 at 0.3 eV, the lowest energy that is looked at, so no onset is given. A clear window, in which it stays under 1 just above the plasmon, is looked for only where the plasmon lies under 5 eV.", "At 633 nm, depending on the polarisation, it reflects 48% across c and 50% along c, a contrast of 2 points.", "Between 0.5 and 5 eV, a small sphere of it in water absorbs with its most prominent peak at 2.32 eV, where its cross-section for each volume is 24 μm² per μm³ and ε is −0.50 + 8.5i for the polarisation that absorbs most. By 5 eV that cross-section has risen further, to 54. The sphere's plasmon needs ε₁ near −3.5 and a small ε₂.", "From 5.25 eV to 5.46 eV, ε₁ is negative for one polarisation and positive for another, and that is the widest of several such stretches. But to count as hyperbolic it has to be larger in size than ε₂ in both, and no such range is 0.05 eV wide. Within that stretch it comes nearest at 5.36 eV, where ε is −1.8 + 9.1i across c and 0.81 + 9.8i along c."]}, "run_times": {"this_property": ["r²SCAN single point with independent-particle optics (6 atoms, 486 k-points, 116 bands, k·p interpolation between the k-points): 76 s on 4 vCPUs (Intel Xeon)."]}}